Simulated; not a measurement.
{"formula": "Ti2Fe2Ru2GaAl", "space_group": "P-4m2", "property": "electric field gradients and quadrupole couplings", "method": {"name": "r²SCAN", "program": "dft", "known_error": "In our tests on 74 crystals, none a known magnet or with a U, 83 quadrupole couplings lay typically 10% from the measured ones, but small ones can be far off, and in four salts with nearly degenerate d orbitals Fe's Mössbauer splittings were mostly 1.6 to 3 times too large."}, "notes": ["The gradients are for atoms at rest. Vzz is the tensor's principal value of largest size. A coupling is the size of eQVzz/h, for the isotope's tabulated quadrupole moment Q (Stone, IAEA, INDC(NDS)-0833, 2021). A site's number counts its element's sites in the structure's order.", "The remaining notes are on the crystal's structure and ground state.", "r²SCAN puts the magnetic metals Cr, Fe and Co too low in energy beside many of their compounds, so one that has been made can seem unstable, most of all where that element is among its competing phases.", "r²SCAN can give a metal moments that are too large, or that the real one lacks, and can choose the wrong order."], "caution": "Some of these results are doubtful; see the notes after them.", "values": {"sites": {"Ti1": {"Vzz_1e21_V_per_m2": -1.44, "asymmetry": 0.48, "isotope": "49Ti", "quadrupole_coupling_size_MHz": 8.63, "highest_NQR_line_MHz": 1.8}, "Ti2": {"Vzz_1e21_V_per_m2": 2.34, "asymmetry": 0.0, "isotope": "49Ti", "quadrupole_coupling_size_MHz": 14.0, "highest_NQR_line_MHz": 3.0}, "Fe": {"Vzz_1e21_V_per_m2": -5.54, "asymmetry": 0.9}, "Ru": {"Vzz_1e21_V_per_m2": 0.82, "asymmetry": 0.15, "isotope": "101Ru", "quadrupole_coupling_size_MHz": 9.07, "highest_NQR_line_MHz": 2.71}, "Ga": {"Vzz_1e21_V_per_m2": 0.9, "asymmetry": 0.0, "isotope": "69Ga", "quadrupole_coupling_size_MHz": 3.72, "highest_NQR_line_MHz": 1.86}, "Al": {"Vzz_1e21_V_per_m2": -0.17, "asymmetry": 0.98, "isotope": "27Al", "quadrupole_coupling_size_MHz": 0.586, "highest_NQR_line_MHz": 0.156}}}, "structure": {"cell": {"a": 4.249, "c": 5.933}, "sites": [["Ti", "1a", 0, 0, 0], ["Ti", "1c", 0.5, 0.5, 0.5], ["Fe", "2g", 0, 0.5, 0.251], ["Ru", "2g", 0, 0.5, 0.7456], ["Ga", "1b", 0.5, 0.5, 0], ["Al", "1d", 0, 0, 0.5]], "relaxed_in": "r²SCAN", "starting_structure": "a calculated one from the Open Quantum Materials Database"}, "ground_state": {"method": "r²SCAN", "program": "dft", "energy_above_hull_meV_per_atom": 80, "magnetic_order": "antiferromagnetic"}, "notes_on_the_results": {"notes": ["By Löwdin's projections, Al's p orbital along the axis of Vzz holds 0.88 electrons, and the two across it 0.87 each on average. These counts move charge from anions to cations, so they compare only between sites with like neighbours, and to about 0.03 electron. In our tests an imbalance of under 0.2 electron followed the gradient poorly.", "At Ti1, Ti2, Fe, Ru and Ga, a coarser mesh of k-points may change the gradient by up to a quarter, or by 0.04 × 10²¹ V/m² where it is small.", "The gradients are those of the magnetic state, whose order, uneven filling of the orbitals or slight distortion can give a site a gradient or an asymmetry that the structure's symmetry forbids. Where it makes a site's atoms differ, the largest is given. Vzz runs from +1.92 to +2.34 at Ti2 and from +0.33 to +0.90 at Ga. An NQR line leaves out the hyperfine field of that order, which would split it.", "Where the asymmetry is near 1, Vzz's sign and axis say little."]}, "run_times": {"this_property": ["r²SCAN single point with electric field gradients, 2 runs (32 atoms, spin-polarised): 91 s (5×5×5 k-mesh) and 2.4 min (6×6×6 k-mesh) on 16 vCPUs (AMD EPYC).", "r²SCAN single point (32 atoms, 192 k-points, spin-polarised): 2.3 min on 16 vCPUs (AMD EPYC).", "Together these used 99 vCPU-minutes."]}}